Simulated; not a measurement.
{"property": "hyperfine couplings of a paramagnetic defect, as ESR and ENDOR would see them", "host": "4H-SiC", "formula": "SiC", "defect": "B on a site of C next to an interstitial O", "symbol": "B_C–O_i", "charge": 2, "spin_S": "1/2", "lies_on": "the quasi-cubic site of C", "method": "Every coupling is calculated by DFT, and not measured, in the plane-wave PAW program VASP 6.6.1 (a patched build), with the tensors as in Szász, Hornos, Marsman and Gali (Phys. Rev. B 88, 075202). Each is under its method's name: the screened hybrid HSE06; DD-PBE0, an unscreened hybrid with a share of 1/ε∞ = 0.151 of exact exchange (with ε∞ from r²SCAN in our DFT code); the meta-GGA r²SCAN; or the GGA PBEsol. With less exact exchange a trapped carrier tends to spread further. The cell has 160 sites, on r²SCAN's lattice from our DFT code, with the Γ point alone, a cutoff of 400 eV and the PAW files B, C, O and Si_GW. The starting structure and the spin came from an earlier search over sites, shapes and spins, in r²SCAN and HSE06 in our DFT code. HSE06 relaxed it at that spin, aiming at forces under 0.05 eV/Å. Each method was then made self-consistent at that one structure and spin, from HSE06's orbitals. To show the one k-point's error, which is probably smaller in the hybrids, PBEsol was also run on a 2×2×2 Monkhorst–Pack mesh. The contact term includes VASP's perturbative term for the core's polarisation at B, C and O, which VASP finds with a GGA's potential in every method. It leaves out the frozen core's polarisation at Si. The calculation is scalar-relativistic, with no spin–orbit coupling, and so has no g shift and no orbital term. It has no vibrations either. Nuclear spins, moments and abundances are from EasySpin's table, after Stone (IAEA INDC(NDS)-0658 and 0650).", "lab_check": "For nuclei other than transition-metal guests' own, the method passed its check against 73 measured couplings of 45 centres: HSE06's median error in a coupling's size was 7%, with 65 within 30%. DD-PBE0's was 7%, r²SCAN's 10% and PBEsol's 19%. HSE06's median error in 16 measured quadrupole couplings' sizes was 8%, and 58 of 71 centres had the point group of their source's model. Signs weren't checked, and many of the measured values were read from abstracts or from others' tables. Another 8 measured centres have no finished calculation.", "known_error": "In tests in HSE06 on a few centres, the largest coupling of the atom with the most spin changed by up to 7% in a cell twice as large (5 centres, in SiC, AlN, Si₃N₄ and HfO₂), by up to 3% with a higher cutoff and finer grids (9 centres), and by under 1% when relaxed further (10). In the first two of those tests, weaker couplings changed by up to 11% and 6%. All of those were at the Γ point. For five more centres in smaller cells of InGaZnO₄, In₂O₃ and ZnO, three of them at a mean-value point, the higher cutoff and finer grids changed none by over 4%. In narrower gaps the spin reaches further, and the errors are larger: for Se⁺ in Si, in PBEsol, 512 sites on a mesh changed the nearest Si's coupling by about 20%, and a weaker one by over a factor of two. Each PAW file was tested on a few small radicals or free ions, against all-electron X2C in PySCF in the same functional, with the coupling's operator by our own code. Each isotope below has VASP's error in a for the worst test with s-like spin, and for the worst with pure p or d spin, whose a comes from polarisation alone, where there was such a test. Those errors are percentages of the all-electron HSE06 value, and a positive one lies on the side away from zero. With p or d spin, much of r²SCAN's and PBEsol's difference from HSE06 in a is this error in the core's treatment, so b and the atoms' spins compare the functionals more fairly. The field gradients weren't tested in that way. Quadrupole couplings of B, Zn, Ga, Ge and In may be somewhat off. Searching 61 defects again, with three times the random moves, found a lower state at 7 of their 183 stable charges (4%).", "definitions": "Couplings are for H = S·A·I, with the state's whole spin S, and include the sign of the isotope's magnetic moment. The isotropic part a is the contact term. The axial part b is half of the dipolar principal value of largest size, so an axial tensor has a + 2b along its axis and a − b across it. At g = 2, 28.0 MHz splits a line by 1 mT. Vzz is the electric field gradient's principal value of largest size, and η is |Vxx − Vyy|/|Vzz|. In the methods other than HSE06, b and Vzz are from the principal values whose axes lie nearest to HSE06's. An atom's spin is the net spin, in electrons, of all the space that is nearer to it than to any other atom, so a vacancy's is shared among its neighbours. The parts by angular momentum are those within its PAW sphere, which misses much of a diffuse orbital and can take in some of a neighbour's. Places are in Å from the defect's middle. They and the axes are in the Cartesian frame of the primitive cell below. A small v is a vacancy.", "structure_in_HSE06": {"in_words": "One O lies 0.82 Å from a 4-fold site of C, with 1 B at 1.32 Å and 2 Si at 1.80 to 1.83 Å. One B lies 0.51 Å from a 4-fold site of C, with 1 O at 1.32 Å and 3 Si at 1.96 to 2.54 Å. Those two atoms are 1.32 Å apart.", "atoms_as_element_x_y_z_spin": ["O 0.47 -0.27 -0.37 0.12", "B -0.47 0.27 0.37 0.28", "Si 1.71 -0.98 0.73 0.00", "Si 0.00 0.00 -2.12 0.00", "Si -0.14 2.13 0.88 0.09", "Si -1.93 -0.94 0.88 0.09"]}, "spin_on_all_atoms_by_element": {"HSE06": {"B": 0.28, "C": 0.35, "O": 0.12, "Si": 0.25}, "DD-PBE0": {"B": 0.26, "C": 0.37, "O": 0.12, "Si": 0.25}, "r²SCAN": {"B": 0.25, "C": 0.4, "O": 0.11, "Si": 0.23}, "PBEsol": {"B": 0.23, "C": 0.42, "O": 0.1, "Si": 0.25}, "PBEsol on the mesh": {"B": 0.24, "C": 0.38, "O": 0.12, "Si": 0.26}}, "isotopes": {"¹⁷O": {"I": "5/2", "γ/2π_MHz/T": -5.774, "Q_barn": -0.0256, "natural_abundance_percent": 0.038, "tests_on_radicals": {"with s-like spin": {"all_electron_a_in_HSE06_MHz": -275, "VASP's_error_percent": {"HSE06": 3, "r²SCAN": 15, "PBEsol": 6}}, "with pure p spin": {"all_electron_a_in_HSE06_MHz": -58.8, "VASP's_error_percent": {"HSE06": 5, "r²SCAN": 69, "PBEsol": 19}}, "VASP's_error_in_b_in_HSE06_percent": 2}}, "¹¹B": {"I": "3/2", "γ/2π_MHz/T": 13.663, "Q_barn": 0.04059, "natural_abundance_percent": 80.1, "tests_on_radicals": {"with s-like spin": {"all_electron_a_in_HSE06_MHz": 375, "VASP's_error_percent": {"HSE06": 1, "r²SCAN": 2, "PBEsol": 4}}, "with pure p spin": {"all_electron_a_in_HSE06_MHz": -22.0, "VASP's_error_percent": {"HSE06": 99, "r²SCAN": -81, "PBEsol": 5}}, "VASP's_error_in_b_in_HSE06_percent": 2}}, "²⁹Si": {"I": "1/2", "γ/2π_MHz/T": -8.465, "natural_abundance_percent": 4.6832, "tests_on_radicals": {"with s-like spin": {"all_electron_a_in_HSE06_MHz": -416, "VASP's_error_percent": {"HSE06": 1, "r²SCAN": -5, "PBEsol": 2}}, "with pure p spin": {"all_electron_a_in_HSE06_MHz": -145, "VASP's_error_percent": {"HSE06": 3, "r²SCAN": -15, "PBEsol": 8}}, "VASP's_error_in_b_in_HSE06_percent": -1}}, "¹³C": {"I": "1/2", "γ/2π_MHz/T": 10.708, "natural_abundance_percent": 1.07, "tests_on_radicals": {"with s-like spin": {"all_electron_a_in_HSE06_MHz": 288, "VASP's_error_percent": {"HSE06": 1, "r²SCAN": 9, "PBEsol": 5}}, "with pure p spin": {"all_electron_a_in_HSE06_MHz": 83.2, "VASP's_error_percent": {"HSE06": 5, "r²SCAN": 40, "PBEsol": 19}}, "VASP's_error_in_b_in_HSE06_percent": 3}}}, "about_the_shells": "No symmetry was imposed on the runs. The approximate point group has those of the crystal's operations that keep the nearby atoms within 0.07 Å (0.2 Å in a flexible network, if its bonds match), and the main spins and their couplings within 15%, in HSE06 or on a mesh if one was run. Spins and tensors are averaged over it, since the supercell and its k-point often have less symmetry than the defect. Where they split like nuclei by more than that, the group found is too low. A shell is the nuclei of one element that lie about as far from the defect's middle and whose principal values match within about 5% of the largest, by symmetry or by chance. Its values are their mean, and its place, neighbours and axis are those of one of them. Only the defect's own atoms, those with the most spin and the most strongly coupled are given, and none that lies nearly as close to the defect's image in the next cell. The values are for one frozen structure, whose spin can be gathered on fewer atoms than ESR finds. A real centre that hops or tunnels between like distortions shows their average, and one on another of the host's sites may differ.", "approximate_point_group": "Cs", "shells": [{"nucleus": "¹⁷O", "count": 1, "role": "the defect's own", "place_Å": "0.47 -0.27 -0.37", "from_the_nearest_atom_with_the_most_spin_Å": 1.32, "neighbours": "1 B at 1.32 Å and 2 Si at 1.80 to 1.83 Å", "spin_on_each_atom": {"HSE06": 0.12, "DD-PBE0": 0.116, "r²SCAN": 0.112, "PBEsol": 0.102, "PBEsol on the mesh": 0.117}, "spin_in_its_sphere_in_HSE06": {"s": 0.002, "p": 0.103}, "isotropic_a_MHz": {"HSE06": -14.7, "DD-PBE0": -11.1, "r²SCAN": -20.7, "PBEsol": -4.72, "PBEsol on the mesh": -6.21}, "core's_part_of_a_in_HSE06_MHz": 19.1, "axial_b_MHz": {"HSE06": -22.6, "DD-PBE0": -21.5, "r²SCAN": -20.5, "PBEsol": -18.3, "PBEsol on the mesh": -21.1}, "principal_values_in_HSE06_MHz": [-60.0, 8.45, 7.27], "axis_of_b_in_HSE06": "0.50 0.87 0.00", "quadrupole_coupling_eQVzz/h_MHz": {"HSE06": 5.93, "DD-PBE0": 5.96, "r²SCAN": 6.08, "PBEsol": 6.0, "PBEsol on the mesh": 5.72}, "η_in_HSE06": 0.86}, {"nucleus": "¹¹B", "count": 1, "role": "the defect's own and the one with the most spin in HSE06", "place_Å": "-0.47 0.27 0.37", "neighbours": "1 O at 1.32 Å and 2 Si at 1.96 Å", "spin_on_each_atom": {"HSE06": 0.278, "DD-PBE0": 0.263, "r²SCAN": 0.252, "PBEsol": 0.227, "PBEsol on the mesh": 0.24}, "spin_in_its_sphere_in_HSE06": {"s": 0.004, "p": 0.18}, "isotropic_a_MHz": {"HSE06": -20.4, "DD-PBE0": -15.6, "PBEsol": -3.56, "PBEsol on the mesh": -4.44}, "core's_part_of_a_in_HSE06_MHz": -35.0, "axial_b_MHz": {"HSE06": 27.1, "DD-PBE0": 25.2, "r²SCAN": 24.9, "PBEsol": 20.4, "PBEsol on the mesh": 21.5}, "principal_values_in_HSE06_MHz": [-47.7, -47.2, 33.7], "axis_of_b_in_HSE06": "0.50 0.87 0.00", "quadrupole_coupling_eQVzz/h_MHz": {"HSE06": 4.68, "DD-PBE0": 4.63, "r²SCAN": 4.73, "PBEsol": 4.45, "PBEsol on the mesh": 4.37}, "η_in_HSE06": 0.16}, {"nucleus": "²⁹Si", "count": 2, "place_Å": "-0.14 2.13 0.88", "from_the_nearest_atom_with_the_most_spin_Å": 1.96, "neighbours": "3 C at 1.84 to 1.86 Å and 1 B at 1.96 Å", "spin_on_each_atom": {"HSE06": 0.092, "DD-PBE0": 0.087, "r²SCAN": 0.08, "PBEsol": 0.075, "PBEsol on the mesh": 0.082}, "spin_in_its_sphere_in_HSE06": {"s": 0.003, "p": 0.057, "d": 0.015}, "isotropic_a_MHz": {"HSE06": -12.4, "DD-PBE0": -13.9, "r²SCAN": -22.8, "PBEsol": -21.3}, "axial_b_MHz": {"HSE06": -20.7, "DD-PBE0": -19.4, "r²SCAN": -17.9, "PBEsol": -16.2, "PBEsol on the mesh": -17.7}, "principal_values_in_HSE06_MHz": [-53.9, 8.33, 8.2], "axis_of_b_in_HSE06": "0.02 0.94 0.33"}, {"nucleus": "¹³C", "count": 2, "place_Å": "-3.27 0.07 0.12", "from_the_nearest_atom_with_the_most_spin_Å": 2.81, "neighbours": "4 Si at 1.84 to 1.90 Å", "spin_on_each_atom": {"HSE06": 0.046, "DD-PBE0": 0.046, "r²SCAN": 0.047, "PBEsol": 0.044, "PBEsol on the mesh": 0.044}, "spin_in_its_sphere_in_HSE06": {"s": 0.002, "p": 0.027}, "isotropic_a_MHz": {"HSE06": 9.89, "DD-PBE0": 8.91, "r²SCAN": 12.5, "PBEsol": 7.45, "PBEsol on the mesh": 8.37}, "core's_part_of_a_in_HSE06_MHz": -5.54, "axial_b_MHz": {"HSE06": 5.23, "DD-PBE0": 5.21, "r²SCAN": 5.41, "PBEsol": 4.84, "PBEsol on the mesh": 4.84}, "principal_values_in_HSE06_MHz": [20.3, 4.81, 4.52], "axis_of_b_in_HSE06": "0.97 0.26 0.01"}, {"nucleus": "¹³C", "count": 2, "place_Å": "-0.11 1.88 2.71", "from_the_nearest_atom_with_the_most_spin_Å": 2.87, "neighbours": "4 Si at 1.85 to 1.90 Å", "spin_on_each_atom": {"HSE06": 0.042, "DD-PBE0": 0.042, "r²SCAN": 0.043, "PBEsol": 0.041, "PBEsol on the mesh": 0.041}, "spin_in_its_sphere_in_HSE06": {"s": 0.002, "p": 0.025}, "isotropic_a_MHz": {"HSE06": 5.27, "DD-PBE0": 4.44, "r²SCAN": 7.71, "PBEsol": 3.31, "PBEsol on the mesh": 3.77}, "core's_part_of_a_in_HSE06_MHz": -5.27, "axial_b_MHz": {"HSE06": 5.0, "DD-PBE0": 4.97, "r²SCAN": 5.15, "PBEsol": 4.59, "PBEsol on the mesh": 4.62}, "principal_values_in_HSE06_MHz": [15.3, 0.43, 0.12], "axis_of_b_in_HSE06": "0.07 0.74 0.67"}, {"nucleus": "¹³C", "count": 2, "place_Å": "1.44 2.73 0.11", "from_the_nearest_atom_with_the_most_spin_Å": 3.13, "neighbours": "4 Si at 1.86 to 1.91 Å", "spin_on_each_atom": {"HSE06": 0.035, "DD-PBE0": 0.035, "r²SCAN": 0.036, "PBEsol": 0.035, "PBEsol on the mesh": 0.033}, "spin_in_its_sphere_in_HSE06": {"s": 0.001, "p": 0.02}, "isotropic_a_MHz": {"HSE06": 5.46, "DD-PBE0": 4.66, "r²SCAN": 7.77, "PBEsol": 3.45, "PBEsol on the mesh": 4.58}, "core's_part_of_a_in_HSE06_MHz": -4.18, "axial_b_MHz": {"HSE06": 4.06, "DD-PBE0": 4.05, "r²SCAN": 4.25, "PBEsol": 3.86, "PBEsol on the mesh": 3.64}, "principal_values_in_HSE06_MHz": [13.6, 1.49, 1.3], "axis_of_b_in_HSE06": "0.46 0.89 0.00"}, {"nucleus": "²⁹Si", "count": 1, "place_Å": "-0.12 0.07 3.26", "from_the_nearest_atom_with_the_most_spin_Å": 2.91, "neighbours": "4 C at 1.88 to 1.90 Å", "spin_on_each_atom": {"HSE06": 0.006, "DD-PBE0": 0.007, "r²SCAN": 0.007, "PBEsol": 0.008, "PBEsol on the mesh": 0.008}, "spin_in_its_sphere_in_HSE06": {"s": -0.001, "p": 0.006, "d": 0.001}, "isotropic_a_MHz": {"HSE06": 7.72, "DD-PBE0": 6.84, "r²SCAN": 5.59, "PBEsol": 4.57, "PBEsol on the mesh": 4.45}, "axial_b_MHz": {"HSE06": -2.29, "DD-PBE0": -2.35, "r²SCAN": -2.25, "PBEsol": -2.35, "PBEsol on the mesh": -2.36}, "principal_values_in_HSE06_MHz": [10.5, 9.52, 3.13], "axis_of_b_in_HSE06": "0.50 0.87 0.00"}, {"nucleus": "²⁹Si", "count": 2, "place_Å": "-1.66 4.55 0.76", "from_the_nearest_atom_with_the_most_spin_Å": 4.46, "neighbours": "4 C at 1.85 to 1.89 Å", "spin_on_each_atom": {"HSE06": 0.01, "DD-PBE0": 0.01, "r²SCAN": 0.01, "PBEsol": 0.011, "PBEsol on the mesh": 0.011}, "spin_in_its_sphere_in_HSE06": {"s": 0.001, "p": 0.005, "d": 0.003}, "isotropic_a_MHz": {"HSE06": -5.73, "DD-PBE0": -5.62, "r²SCAN": -5.68, "PBEsol": -5.84, "PBEsol on the mesh": -6.71}, "axial_b_MHz": {"HSE06": -2.26, "DD-PBE0": -2.27, "r²SCAN": -2.23, "PBEsol": -2.11, "PBEsol on the mesh": -2.13}, "principal_values_in_HSE06_MHz": [-10.2, -3.56, -3.37], "axis_of_b_in_HSE06": "0.10 0.95 0.29"}], "agreement_between_methods": {"about": "Each is against HSE06. The overlap is 1 − Σ|s − s′|/Σ(|s| + |s′|) over all atoms, and is 1 where their spins are the same. The counts and the mean are over the shells above that have a principal value of 5 MHz or more in HSE06, and the mean is of the changes' sizes, in the principal value whose axis lies nearest to that of HSE06's largest.", "DD-PBE0": {"overlap_of_the_atoms'_spins": 0.97, "shells_with_the_same_sign_of_a": "8 of 8", "same_strongest_shell": true, "mean_change_in_the_largest_principal_value_percent": 6}, "r²SCAN": {"overlap_of_the_atoms'_spins": 0.94, "shells_with_the_same_sign_of_a": "7 of 8", "same_strongest_shell": true, "mean_change_in_the_largest_principal_value_percent": 18}, "PBEsol": {"overlap_of_the_atoms'_spins": 0.89, "shells_with_the_same_sign_of_a": "8 of 8", "same_strongest_shell": false, "mean_change_in_the_largest_principal_value_percent": 21}}, "host_crystal": {"space_group": "P6_3mc", "primitive_cell_Å": ["3.0779 0.0000 0.0000", "-1.5390 2.6655 0.0000", "0.0000 0.0000 10.0772"], "supercell_matrix": [[0, 4, 0], [2, -1, -1], [-5, -2, 0]], "nearest_image_Å": 12.3}, "run_times": ["a rough start in PBEsol or PBEsol+U, an HSE06 relaxation, and the couplings in HSE06 and then in the three other methods, and in PBEsol on a mesh, in VASP (161 atoms): 4,155 s on 16 vCPUs (AMD EPYC)."]}